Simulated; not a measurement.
{"formula": "CsNbF6", "space_group": "R-3", "property": "infrared spectrum", "method": {"name": "r²SCAN, from the harmonic vibrations at Γ and the Born charges", "program": "dft", "known_error": "In our tests of r²SCAN on 200 measured infrared and Raman lines of 41 crystals, half of the frequencies were within 1.6% and nine in ten within 7%, soft ones worst, but no intensity was compared with a measurement."}, "notes": ["By symmetry, the optical modes are 3Ag + 3Eg, seen in Raman spectra alone; and 4Au + 4Eu, seen in infrared spectra alone.", "Only a few kinds of bond are examined in naming a mode's motion, so it may also stretch others.", "The lines are at their harmonic, transverse frequencies. Stability away from Γ wasn't calculated. Intensities are areas, averaged over directions and for a mole of the formula as it's written. A relative one has the largest as 100, and is null where symmetry forbids the line. Brackets give the direction of the field that is absorbed. Only the main shares of the kinetic energy are given.", "The remaining notes are on the crystal's structure and ground state.", "The gap of a halide in r²SCAN is typically 25 to 35% too narrow, by our tests."], "values": {"infrared_active_lines": 8, "strongest_line_cm-1": 593, "its_intensity_km_per_mol": 1282, "total_intensity_km_per_mol": 2325, "highest_polar_longitudinal_frequency_cm-1": 681, "lines": [{"frequency_cm-1": 66, "symmetry": "Au (∥ c)", "relative_intensity": 3, "raman_active": false, "kinetic_energy": "Cs 60%, F 27%"}, {"frequency_cm-1": 69, "symmetry": "Eu (⊥ c)", "relative_intensity": 4, "raman_active": false, "kinetic_energy": "Cs 59%, F 26%, Nb 15%"}, {"frequency_cm-1": 76, "symmetry": "Eg", "relative_intensity": null, "raman_active": true, "kinetic_energy": "F 100%", "motion": "turns NbF₆ groups"}, {"frequency_cm-1": 76, "symmetry": "Ag", "relative_intensity": null, "raman_active": true, "kinetic_energy": "F 100%", "motion": "turns NbF₆ groups"}, {"frequency_cm-1": 125, "symmetry": "Au (∥ c)", "relative_intensity": 0, "raman_active": false, "kinetic_energy": "F 100%", "motion": "bends NbF₆ groups"}, {"frequency_cm-1": 137, "symmetry": "Eu (⊥ c)", "relative_intensity": 0, "raman_active": false, "kinetic_energy": "F 98%", "motion": "bends NbF₆ groups"}, {"frequency_cm-1": 210, "symmetry": "Eu (⊥ c)", "relative_intensity": 13, "raman_active": false, "kinetic_energy": "F 71%, Nb 29%", "motion": "bends NbF₆ groups"}, {"frequency_cm-1": 237, "symmetry": "Au (∥ c)", "relative_intensity": 8, "raman_active": false, "kinetic_energy": "F 68%, Nb 31%", "motion": "bends NbF₆ groups"}, {"frequency_cm-1": 262, "symmetry": "Ag", "relative_intensity": null, "raman_active": true, "kinetic_energy": "F 100%", "motion": "bends NbF₆ groups"}, {"frequency_cm-1": 271, "symmetry": "Eg", "relative_intensity": null, "raman_active": true, "kinetic_energy": "F 100%", "motion": "bends NbF₆ groups"}, {"frequency_cm-1": 558, "symmetry": "Eg", "relative_intensity": null, "raman_active": true, "kinetic_energy": "F 100%", "motion": "stretches Nb–F antisymmetrically"}, {"frequency_cm-1": 593, "symmetry": "Au (∥ c)", "relative_intensity": 54, "raman_active": false, "kinetic_energy": "F 71%, Nb 29%", "motion": "stretches Nb–F antisymmetrically"}, {"frequency_cm-1": 593, "symmetry": "Eu (⊥ c)", "relative_intensity": 100, "raman_active": false, "kinetic_energy": "F 72%, Nb 28%", "motion": "stretches Nb–F antisymmetrically"}, {"frequency_cm-1": 667, "symmetry": "Ag", "relative_intensity": null, "raman_active": true, "kinetic_energy": "F 100%", "motion": "stretches Nb–F symmetrically"}]}, "structure": {"cell": {"a": 7.869, "c": 8.106}, "sites": [["Cs", "3a", 0, 0, 0], ["Nb", "3b", 0, 0, 0.5], ["F", "18f", 0.0502, 0.2162, 0.6381]], "relaxed_in": "r²SCAN", "starting_structure": "a measured one from the Crystallography Open Database"}, "ground_state": {"method": "r²SCAN", "program": "dft", "energy_above_hull_meV_per_atom": 0, "magnetic_order": "none"}, "notes_on_the_results": {"notes": ["The Born charges, as means over directions and each element's atoms, are 1.39 for Cs, 5.08 for Nb and −1.08 for F. A line's dipole needn't follow from the mean Born charges, since their principal values run from −2.00 to −0.57 for F."]}, "run_times": {"this_property": ["r²SCAN DFPT Γ-point phonons, permittivity and Born charges with their ground state (8 atoms, 81 k-points, further k-points of its own for the field's response): 14 s on 16 vCPUs (AMD EPYC)."]}}